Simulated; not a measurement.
{"formula": "CsYbAlTe3", "space_group": "Cmcm", "property": "orbital make-up of the electronic states", "method": {"name": "r²SCAN+rVV10, with Löwdin's projections of the states", "program": "our DFT code", "known_error": "In our tests on 61 crystals, our DFT code and VASP agreed within 0.05 eV on a centre and 1 point on a share nine times in ten, but another choice of orbitals often changes a share by 10 to 60% of itself, and typically moves a centre by 0.1 eV, or by 0.3 for an early metal's d and 0.7 for a metal's p."}, "notes": ["Our DFT code projects the states on free atoms' orbitals, made orthogonal by Löwdin's method, and our own script averages over energy, so counts and shares are approximate.", "A shell's centre is the mean energy of the middle 80% of its filled states, over all its element's atoms, and its marks are the means around their 10% and 90% points. Its count includes its share of the bonds, so a formally empty shell has one too.", "Densities of states are of both spins, and are converged to about 5%, except beside narrow peaks and in dips. Those at the Fermi level are averaged over about 0.1 eV, so beside a steep edge they take in its tail.", "The empty d shell of Cs isn't projected on, though those of Ca, Sr and Ba are. So the other atoms' figures take in part of that weight, and can read up to about a fifth higher than they would beside one of those three.", "The rest of the states lies in shells that aren't named, such as most elements' outer s, or in no orbital, as between the atoms. Most metals' empty p shells aren't projected on, so their neighbours' counts and shares take in part of that weight.", "The d shell of Yb is wide enough to take in part of the neighbours' states, so its weight in the filled states and at the Fermi level can be too high.", "These states are calculated without spin–orbit coupling, which would split Cs 5p, Te 5p and Yb 4f.", "The remaining notes are on the crystal's structure and ground state.", "r²SCAN binds trivalent Yb too weakly, by about 0.6 eV for each Yb atom beyond its usual error, and divalent YbCl₂ by 0.4, in our tests against measurement."], "caution": "The crystal's structure or ground state is in some doubt; see the notes after the results.", "values": {"filled_shells": {"Cs 5p": {"electrons_per_atom": 6.0, "centre_eV": -10.1, "lower_mark_eV": -10.3, "upper_mark_eV": -10.0}, "Yb 5d": {"electrons_per_atom": 1.6, "centre_eV": null, "lower_mark_eV": null, "upper_mark_eV": -2.5}, "Yb 4f": {"electrons_per_atom": 13.9, "centre_eV": -0.14, "lower_mark_eV": -0.2, "upper_mark_eV": -0.1}, "Al 3p": {"electrons_per_atom": 1.8, "centre_eV": null, "lower_mark_eV": null, "upper_mark_eV": -3.4}, "Te 5s": {"electrons_per_atom": 1.7, "centre_eV": -12.1, "lower_mark_eV": -13.0, "upper_mark_eV": -9.0}, "Te 5p": {"electrons_per_atom": 4.6, "centre_eV": -3.45, "lower_mark_eV": -5.4, "upper_mark_eV": -2.3}}, "states_at_the_fermi_level_per_eV_per_atom": null, "mean_states_per_eV_per_atom_in_ranges_from_the_fermi_level": {"−1.5 to 0 eV": 1.56, "−0.3 to 0 eV": 7.77, "0 to 0.3 eV": null, "0 to 1.5 eV": 0.29}, "shares_at_the_fermi_level_percent": {"Yb 4f": 97, "Te 5p": 1, "the rest": 1}, "states_at_the_fermi_level_per_eV_per_atom_of_its_element": null}, "structure": {"cell": {"a": 4.415, "b": 16.855, "c": 11.81}, "sites": [["Cs", "4c", 0, 0.2594, 0.25], ["Yb", "4a", 0, 0, 0], ["Al", "4c", 0, 0.5428, 0.25], ["Te", "4c", 0, 0.9454, 0.25], ["Te", "8f", 0, 0.3756, 0.5642]], "relaxed_in": "r²SCAN+rVV10", "starting_structure": "a calculated one from the Open Quantum Materials Database"}, "ground_state": {"method": "r²SCAN+rVV10", "program": "our DFT code", "energy_above_hull_meV_per_atom": 29, "magnetic_order": "none"}, "notes_on_the_results": {"notes": ["Part of Yb 5d lies far down, among the s bands, which pull its lower mark down to −12.2 eV, and can pull its centre too, which comes out at −5.60 eV, so neither is given as a value.", "Part of Al 3p lies far down, among the s bands, which pull its lower mark down to −12.3 eV, and can pull its centre too, which comes out at −6.11 eV, so neither is given as a value.", "Energies are from the Fermi level, and states are counted down to −12 eV, or −17 for Cs 5p, Yb 5d, Al 3p, Te 5s and Te 5p. A shell may have gaps between its marks, so its centre is a mean and needn't be a level. Weight in a distant band can pull a mark far out, and the centre too.", "No value is given for the states at the Fermi level, since the states vary too steeply with energy there for an average to describe them.", "No value is given for the mean density of states from 0 to 0.3 eV, since the k-mesh may be too coarse for it.", "Within 1.5 eV of the Fermi level the density of states, per eV and atom and averaged over about 0.1 eV, is highest (10.47) at −0.15 eV. It stays above half of that from −0.23 to −0.03 eV. Unaveraged, it is under 0.002, as in a gap or a very light band, from about −1.79 to −0.34 eV.", "The remaining notes are on the crystal's structure and ground state.", "r²SCAN puts ytterbium's filled 4f states too high, which often closes a gap. In that functional the crystal's electrons nearly fill whole bands, so the real one may well be a semiconductor."]}, "run_times": {"this_property": ["Our DFT code, r²SCAN+rVV10 single point with density of states (12 atoms, 192 k-points, 1,350-point k-mesh for the density of states): 3.0 min on 16 vCPUs (Intel Xeon)."]}}